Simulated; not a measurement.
{"molecule": "CuCl(OH)", "what": "The cross section and rate for the ionisation of chloro(hydroxo)copper by electrons, with its polarisability, in the gas", "formula": "HClCuO", "ligands": {"OH": "hydroxo"}, "about": "Each species is calculated as one molecule in vacuum, in its lowest form found. Molecules are chosen to fill series, and some have never been made.", "series": ["The ions of MCl(OH), in the gas", "The ions of Cu(OH)X, in the gas", "The ions of CuClX, in the gas", "The ions of CuCl₂₋ₙ(OH)ₙ, in the gas"], "method": {"structure": "The lowest form found of the neutral, a doublet, from starts that the learned potential OrbMol-v2 proposed. It was relaxed in ωB97X-D3(BJ), in PySCF.", "cross_section": "The binary-encounter-Bethe (BEB) model of Kim and Rudd (Phys. Rev. A 50, 3954), a formula with no fitted constant, on the binding and kinetic energies of Hartree–Fock orbitals from PySCF 2.15.1. Those are in def2-TZVP. The level with the largest share (85%) of the orbital that ωB97X-D3(BJ)'s ion lacks is moved to ωB97M-V's vertical ionisation energy, as is any that lies above that, and the others keep Hartree–Fock's energies, which are often too deep. The rates depend strongly on those levels, so they're rougher than the peak. It's the total over all the ions that a collision gives, but leaves out excitation followed by autoionisation. Orbitals of like energies are listed together. Atoms beyond Ne have that basis uncontracted, and SBKJC core potentials, after Huo and Kim (Chem. Phys. Lett. 319, 576). Ionisation from those cores is left out.", "on_G₀W₀'s_levels": "The same sum, on ωB97X-D3(BJ)'s orbitals in that basis, with their binding energies from PySCF's G₀W₀ (density-fitted, by analytic continuation), and with no level moved. Each estimates a band of the photoelectron spectrum, without spin–orbit coupling, though beyond about 20 eV a real band often breaks up into satellites. Levels that DFT puts deeper than 40 eV only keep DFT's energies, and are marked so. A level's make-up is Löwdin's, in the free atoms' orbitals. Each spin has levels of its own, which only roughly stand for the ion's multiplets.", "dipole_and_polarisability": "ωB97M-V without its VV10 term, in PySCF, with all electrons in x2c-TZVPPall and diffuse functions. The polarisability is the electronic part alone, from the dipole in small static fields."}, "checks_against_measurements": ["On 1 measured peak cross section of a transition metal's compound, BEB on Hartree–Fock's levels is off by 0.30 Å² (2.0%), but that is too few to judge. BEB on G₀W₀'s levels is off by 9.7%.", "The rates, and the cross sections away from the peak, aren't checked.", "On 23 measured first photoelectron bands of transition metals' compounds (mostly closed shells), G₀W₀ is off by a mean of 0.25 eV (2.6%) and at most 0.7 eV, which passes the limit of 5% that was set beforehand. Their deeper levels aren't checked.", "On 16 measured polarisabilities (of hydrides, halides, three metallocenes and OsO4), ωB97M-V is off by a mean of 0.31 Å³ (3.6%), which passes the limit of 6% that was set beforehand, as do its trends. It had no case like this one, so this counts as unchecked."], "vertical_ionisation_energy_eV": {"ωB97M-V": 10.78, "PBE0-D3(BJ)": 10.67, "r²SCAN-D4": 10.43, "B2GP-PLYP-D3(BJ)": 10.17, "CCSD(T)": 10.81}, "Hartree–Fock_orbitals_[binding_eV,kinetic_eV,electrons]": [[12.3, 31.0, 2, "moved to the ionisation energy"], [12.4, 31.3, 1], [12.5, 23.5, 1], [13.1, 57.3, 1], [13.4, 53.6, 3], [13.8, 47.4, 2], [16.8, 93.2, 1], [17.0, 80.2, 1], [19.7, 247.7, 1], [20.3, 259.6, 2], [21.3, 267.7, 2], [21.7, 262.5, 1], [21.8, 233.6, 1], [22.4, 241.7, 1], [24.1, 276.0, 1], [29.1, 19.7, 2], [35.1, 74.3, 2], [97.4, 138.3, 3], [99.5, 138.7, 1], [102.0, 139.7, 2], [146.6, 72.6, 1], [149.9, 73.0, 1], [558.9, 794.5, 2]], "BEB_cross_section_Å²": {"12 eV": 0.137, "15 eV": 0.912, "20 eV": 2.5, "30 eV": 4.76, "50 eV": 6.84, "70 eV": 7.45, "100 eV": 7.49, "200 eV": 6.38, "500 eV": 4.09, "1000 eV": 2.6}, "its_peak": {"eV": 85, "Å²": 7.54}, "BEB_rate_coefficient_for_Maxwellian_electrons_m³_per_s": {"kT = 2 eV": {"value": 1.2e-16, "with_the_methods'_highest_and_lowest_ionisation_energies": [1.2e-16, 1.6e-16]}, "kT = 3 eV": {"value": 1.2e-15, "with_the_methods'_highest_and_lowest_ionisation_energies": [1.2e-15, 1.4e-15]}, "kT = 5 eV": {"value": 8.6e-15, "with_the_methods'_highest_and_lowest_ionisation_energies": [8.6e-15, 9.4e-15]}, "kT = 10 eV": {"value": 4.8e-14, "with_the_methods'_highest_and_lowest_ionisation_energies": [4.8e-14, 5e-14]}}, "on_G₀W₀'s_levels": {"G₀W₀_levels_[binding_eV,kinetic_eV,electrons,make-up]": [[11.1, 63.4, 1, "83% Cl 3p"], [11.2, 32.4, 1, "69% Cl 3p, 29% O 2p"], [11.3, 53.4, 1, "88% Cl 3p"], [11.4, 47.2, 1, "89% Cl 3p"], [11.8, 120.3, 1, "34% Cu 3d, 27% Cl 3p"], [12.1, 101.8, 1, "44% Cl 3p, 27% Cu 3d"], [12.4, 112.4, 1, "41% Cu 3d, 40% O 2p"], [12.5, 49.9, 1, "49% Cl 3p, 45% O 2p"], [12.7, 60.4, 1, "59% O 2p, 34% Cl 3p"], [12.7, 77.5, 1, "85% O 2p"], [13.3, 201.7, 1, "71% Cu 3d"], [13.5, 256.4, 2, "94% Cu 3d"], [13.9, 201.2, 1, "68% Cu 3d"], [14.1, 265.8, 2, "98% Cu 3d"], [14.7, 175.1, 1, "61% Cu 3d, 24% O 2p"], [15.1, 186.1, 1, "66% Cu 3d, 22% O 2p"], [15.3, 239.7, 1, "89% Cu 3d"], [17.6, 94.3, 2, "58% O 2p, 24% Cu 3d"], [24.5, 17.0, 2, "92% Cl 3s"], [30.7, 74.7, 1, "77% O 2s"], [31.4, 76.0, 1, "78% O 2s"], [82.4, 137.6, 4, "100% Cu 3p", "DFT's"], [83.9, 138.2, 2, "100% Cu 3p", "DFT's"], [126.8, 72.3, 2, "99% Cu 3s", "DFT's"], [523.9, 793.9, 2, "100% O 1s", "DFT's"]], "BEB_cross_section_Å²": {"12 eV": 0.117, "15 eV": 0.99, "20 eV": 2.63, "30 eV": 4.99, "50 eV": 7.28, "70 eV": 8.06, "100 eV": 8.28, "200 eV": 7.35, "500 eV": 4.88, "1000 eV": 3.14}, "its_peak": {"eV": 96, "Å²": 8.29}, "BEB_rate_coefficient_for_Maxwellian_electrons_m³_per_s": {"kT = 2 eV": 1.3e-16, "kT = 3 eV": 1.3e-15, "kT = 5 eV": 9.1e-15, "kT = 10 eV": 5e-14}, "agreement": "Its first level, at 11.11 eV, is 3% above ωB97M-V's vertical ionisation energy. Its peak is 10% above that on Hartree–Fock's levels, and its rate at kT = 3 eV is 6% above theirs."}, "in_ωB97M-V": {"dipole_moment_D": 2.37, "mean_polarisability_Å³": 8.08}, "atoms_in_ωB97X-D3(BJ)_Å": "Cu 0.000 0.000 0.000; Cl -0.206 -0.182 -2.045; O 0.166 0.089 1.735; H 0.298 0.952 2.144", "run_times": ["ωB97X-D3(BJ) relaxations of a neutral species, with its vibrations, and its single points in four functionals and with spin–orbit coupling, and its ions at that structure, its Hartree–Fock orbitals and its dipole in small fields, in PySCF (4 atoms): 460 s on 4 vCPUs (AMD EPYC).", "ωB97X-D3(BJ) single points of a neutral and its cation, with the neutral's Hartree–Fock orbitals and G0W0 levels, in PySCF (4 atoms): 100 s on 4 vCPUs (Intel Xeon)."]}